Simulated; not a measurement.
{"material": "amorphous Ta₇₄Ti₂₆ oxide", "family": "optical oxide films and glasses", "design": {"base": "Ta", "second": "Ti", "second_percent": 26, "third": null, "third_percent": 0, "fourth": null, "fourth_percent": 0}, "nominal_atomic_percent": {"O": 70.33, "Ta": 21.96, "Ti": 7.72}, "method": "One cell of this glass, which learned potentials quenched from the melt and DFT then relaxed. One cell's values scatter about the glass's. Springs kept the hot anions from pairing. So fast a quench leaves more disorder than a real glass has, and the composition may really crystallise or unmix. VASP then calculated the cells in r²SCAN+rVV10 at one k-point, without spin. A cell counts as relaxed if no force is over 0.15 eV/Å. A learned potential proposes how the ions follow a strain or a field, and directions in which it slides are pinned. That can leave one cell's modulus a fifth too high. The moduli are Voigt's averages, an upper bound. Neighbours are counted within 1.32 times the cation's usual distance to its three nearest anions, and their means are over the cations. The mean bond length averages each kind of bond's median. The formation energy is from the elements' crystals and molecules, whose runs had their own cutoff and k-meshes, with no correction. The electrons' responses are plain r²SCAN's. The spectrum is of independent electrons on a finer mesh, with the empty bands raised by HSE06's shift. Tauc's line is fitted where α is 30,000 to 200,000 per cm, and no gap is given where it ends well below the cells' lowest transitions. The index is at 633 nm, from ε∞ in a finite field, with that spectrum's dispersion.", "check_against_measurements": {"summary": "Against measurements on dense films and bulk glasses of oxides and oxynitrides, this method's mean error, and its root-mean-square error in a change, were: density 1% low and 5% (45 cases); Young's modulus 18% low and 21% (29 cases); index 1% high and 3% (34 cases); dielectric constant κ 3% low and 37% (76 cases); Tauc gap 13% low and 23% (31 cases, and 1 with no value). Over amorphous materials of all sorts, they were 1% high and 2% for 50 bond lengths, and 1% high and 13% for 53 coordination numbers. No formation energy or thermal conductivity was compared.", "properties": {"density": {"bar": "met", "least_change_taken_as_resolved": "12%"}, "Young's modulus": {"bar": "missed, with an error in a change of 21% (23% among films), against a bar of 11% and 64% for predicting no change", "least_change_taken_as_resolved": "26%"}, "refractive index": {"bar": "missed, with an error in a change of 4.1% among films, against a bar of 3.5% and 19% for predicting no change", "least_change_taken_as_resolved": "7%"}, "dielectric constant κ": {"bar": "missed, with an error in a change of 37% (45% among films), against a bar of 15% and 90% for predicting no change", "least_change_taken_as_resolved": "57%"}, "Tauc gap": {"bar": "missed, with an error in a change of 23%, against a bar of 9% and 39% for predicting no change", "least_change_taken_as_resolved": "26%"}, "mean bond length": {"bar": "missed, with an error in a change of 2.7% among films, against a bar of 2% and 22% for predicting no change", "least_change_taken_as_resolved": "4%"}, "mean coordination number": {"bar": "missed, with an error in a change of 13% (15% among films), against a bar of 10% and 69% for predicting no change", "least_change_taken_as_resolved": "17%"}}}, "atoms_in_the_cell": {"O": 71, "Ta": 22, "Ti": 8}, "density_g_per_cm3": 7.119, "youngs_modulus_gpa": 103.273, "mean_coordination": 5.7, "mean_bond_length_angstrom": 1.955, "formation_energy_ev_per_atom": -3.094, "bulk_modulus_gpa": 75.293, "shear_modulus_gpa": 40.614, "failures": [], "structure_from_the_learned_potential": {"cubic_cell_side_angstrom": 10.937, "positions_angstrom": {"O": [[10.747, 2.396, 5.848], [9.719, 4.757, 5.251], [6.817, 1.325, 7.926], [6.587, 8.672, 4.461], [1.163, 10.013, 2.873], [5.832, 1.956, 0.032], [8.806, 2.844, 1.074], [8.847, 10.782, 3.365], [3.694, 5.73, 6.002], [2.319, 9.727, 5.549], [6.764, 4.891, 2.391], [10.167, 1.825, 9.583], [3.651, 8.729, 3.347], [8.109, 10.464, 5.718], [1.416, 3.978, 4.762], [0.68, 7.228, 9.488], [5.849, 9.876, 6.989], [6.998, 7.663, 10.487], [5.285, 9.737, 1.357], [2.173, 1.289, 4.675], [1.679, 2.116, 10.697], [1.291, 7.436, 1.68], [5.526, 2.045, 5.548], [10.708, 4.589, 8.005], [6.952, 4.622, 10.633], [9.6, 8.301, 5.0], [10.703, 4.282, 10.587], [7.65, 6.492, 5.973], [0.662, 3.277, 2.207], [5.904, 4.233, 7.212], [6.74, 1.512, 2.874], [4.787, 6.929, 1.379], [1.096, 9.644, 0.095], [2.098, 5.321, 0.054], [7.609, 0.075, 0.849], [6.567, 10.279, 9.441], [3.896, 2.874, 9.303], [4.604, 3.427, 3.537], [9.292, 1.012, 7.232], [4.395, 4.303, 1.042], [8.053, 2.281, 5.274], [1.281, 2.369, 7.856], [8.259, 5.969, 8.549], [5.253, 6.605, 3.841], [4.904, 5.209, 9.395], [10.282, 0.797, 0.942], [2.987, 7.871, 10.564], [4.431, 8.178, 5.843], [7.836, 8.606, 7.491], [10.469, 6.982, 6.794], [8.954, 6.293, 0.621], [9.207, 10.323, 9.047], [3.453, 3.334, 6.599], [0.814, 8.921, 7.671], [10.808, 10.478, 5.439], [9.56, 4.776, 2.737], [7.313, 8.251, 2.229], [3.33, 0.757, 7.394], [9.768, 9.131, 0.185], [3.759, 0.774, 2.623], [2.426, 5.211, 8.322], [3.073, 5.864, 2.992], [5.688, 6.934, 7.844], [4.483, 10.863, 4.816], [8.57, 3.602, 7.439], [9.834, 1.995, 3.545], [1.55, 7.418, 4.96], [3.336, 9.147, 8.219], [1.231, 10.899, 9.136], [3.909, 0.241, 10.152], [9.638, 8.303, 2.459]], "Ta": [[1.905, 2.598, 5.952], [10.605, 3.694, 3.925], [7.787, 10.513, 7.808], [9.429, 0.867, 5.19], [0.405, 8.643, 5.918], [2.75, 1.368, 9.183], [8.4, 9.01, 3.847], [5.131, 1.621, 3.762], [6.647, 6.199, 9.394], [10.212, 2.623, 7.887], [0.96, 5.415, 9.425], [5.375, 8.232, 2.554], [6.88, 2.698, 6.701], [3.981, 10.042, 6.642], [0.093, 2.658, 0.56], [6.429, 7.926, 6.404], [3.363, 6.92, 4.655], [8.258, 4.683, 1.356], [9.208, 5.678, 6.819], [2.725, 10.568, 3.765], [5.743, 0.07, 10.887], [1.847, 8.864, 9.37]], "Ti": [[4.843, 5.018, 2.695], [10.513, 10.785, 10.215], [8.431, 1.137, 1.938], [0.315, 8.894, 1.654], [4.113, 4.779, 7.549], [5.154, 3.667, 10.526], [2.806, 6.642, 0.992], [8.467, 8.013, 0.727]]}}, "structure_relaxed_by_dft": {"cubic_cell_side_angstrom": 10.866, "positions_angstrom": {"O": [[10.728, 2.356, 5.819], [9.688, 4.738, 5.215], [6.732, 1.313, 7.89], [6.49, 8.62, 4.407], [1.126, 9.981, 2.841], [5.873, 1.906, 0.013], [8.757, 2.812, 1.072], [8.799, 10.758, 3.339], [3.616, 5.74, 5.996], [2.289, 9.669, 5.477], [6.804, 4.869, 2.376], [10.077, 1.822, 9.522], [3.593, 8.637, 3.308], [8.049, 10.344, 5.626], [1.475, 3.967, 4.794], [0.64, 7.207, 9.524], [5.802, 9.823, 6.891], [6.903, 7.691, 10.436], [5.247, 9.642, 1.359], [2.228, 1.308, 4.599], [1.647, 2.12, 10.594], [1.317, 7.376, 1.688], [5.43, 2.018, 5.543], [10.584, 4.566, 8.007], [6.93, 4.614, 10.558], [9.509, 8.127, 4.92], [10.514, 4.299, 10.609], [7.518, 6.387, 5.909], [0.744, 3.241, 2.199], [5.854, 4.205, 7.299], [6.693, 1.478, 2.816], [4.806, 6.801, 1.393], [1.194, 9.621, 0.102], [2.054, 5.205, 0.107], [7.602, 10.807, 0.824], [6.506, 10.167, 9.347], [3.905, 2.849, 9.242], [4.608, 3.426, 3.565], [9.18, 1.019, 7.161], [4.403, 4.187, 1.068], [7.959, 2.247, 5.217], [1.278, 2.413, 7.861], [8.155, 5.954, 8.5], [5.212, 6.535, 3.872], [4.814, 5.227, 9.438], [10.231, 0.769, 0.944], [3.033, 7.753, 10.488], [4.348, 8.143, 5.799], [7.735, 8.508, 7.421], [10.346, 6.96, 6.817], [8.914, 6.346, 0.588], [9.148, 10.246, 8.935], [3.455, 3.397, 6.625], [0.948, 8.783, 7.616], [10.689, 10.359, 5.439], [9.605, 4.801, 2.68], [7.286, 8.146, 2.243], [3.205, 0.828, 7.243], [9.799, 9.053, 0.094], [3.754, 0.779, 2.529], [2.373, 5.233, 8.326], [3.059, 5.777, 2.962], [5.558, 6.841, 7.777], [4.484, 10.766, 4.728], [8.491, 3.599, 7.34], [9.807, 2.023, 3.515], [1.463, 7.356, 4.855], [3.406, 9.163, 8.212], [1.213, 10.823, 9.027], [3.88, 0.239, 10.087], [9.571, 8.392, 2.388]], "Ta": [[1.974, 2.55, 5.977], [10.627, 3.701, 3.905], [7.709, 10.428, 7.717], [9.355, 0.895, 5.125], [0.368, 8.543, 5.891], [2.723, 1.377, 9.114], [8.333, 8.973, 3.837], [5.089, 1.598, 3.717], [6.556, 6.201, 9.37], [10.135, 2.614, 7.818], [0.895, 5.397, 9.429], [5.357, 8.154, 2.561], [6.781, 2.688, 6.672], [3.924, 9.992, 6.575], [0.073, 2.642, 0.582], [6.314, 7.847, 6.33], [3.285, 6.858, 4.587], [8.298, 4.692, 1.317], [9.082, 5.635, 6.777], [2.712, 10.504, 3.695], [5.714, 0.032, 10.811], [1.897, 8.792, 9.335]], "Ti": [[4.898, 4.977, 2.691], [10.46, 10.712, 10.105], [8.375, 1.095, 1.888], [0.354, 8.844, 1.608], [4.08, 4.867, 7.577], [5.162, 3.622, 10.467], [2.81, 6.533, 1.002], [8.412, 8.053, 0.686]]}}, "run_times": ["melt and quench on the learned potential PET-MAD-S 1.6 (with VASP's single points, to correct its pressure), 6 runs (98 to 101 atoms): 7,292 to 8,422 s each on 4 vCPUs (AMD EPYC).", "r²SCAN+rVV10 relaxation in VASP, 6 runs (98 to 101 atoms): 612 to 6,377 s each on 16 vCPUs (AMD EPYC).", "r²SCAN response to a field in VASP, 4 runs (98 to 101 atoms): 1,317 to 2,195 s each on 16 vCPUs (AMD EPYC, Intel Xeon).", "r²SCAN response to a field in VASP (again, by damped steps, as the Born charges had missed their sum rule), 2 runs (101 atoms): 2,015 to 2,637 s each on 16 vCPUs (Intel Xeon).", "r²SCAN+rVV10 force constants in VASP, 4 runs (98 to 101 atoms): 597 to 1,567 s each on 16 vCPUs (AMD EPYC, Intel Xeon).", "r²SCAN+rVV10 elastic constants in VASP, with no result: 1,687 s on 16 vCPUs (AMD EPYC).", "HSE06 levels in VASP, 4 runs (98 to 101 atoms): 348 to 544 s each on 16 vCPUs (AMD EPYC).", "r²SCAN optical spectrum in VASP, 4 runs (98 to 101 atoms): 574 to 835 s each on 16 vCPUs (AMD EPYC, Intel Xeon).", "r²SCAN+rVV10 elastic constants in VASP, 5 runs (98 to 101 atoms): 982 to 1,559 s each on 16 vCPUs (AMD EPYC, Intel Xeon)."]}